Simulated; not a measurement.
{"formula": "Tm6ReO12", "space_group": "R-3", "property": "relaxed structure and formation energy", "method": {"name": "r²SCAN", "program": "our DFT code", "known_error": "On compounds of trivalent lanthanides with 4f in the core in our tests, it missed measured volumes by 1.5% and five formation enthalpies by 0.1 eV per atom on average. Its competing phases and elements may have used any of our builds. Put on one zero, their energies agreed within 0.13 meV per atom in nine of ten, but about one magnetic run in fifty ended in another state."}, "notes": ["A learned potential took the relaxation's first steps, and DFT finished it. No distortion of lower symmetry was looked for, except any that an order of spins or orbitals brings, so the crystal may be unstable against one.", "The values with spin–orbit coupling rest on a further run, with no atom moved and the spins started along c. All the others leave it out. In our tests on six compounds, our DFT code and VASP differed by 0.01 eV per atom on average in the coupling's effect on the formation energy.", "The hull is built from a list of measured and predicted phases of these elements, in the same method. Most of those were relaxed by a learned potential and then loosely by DFT, which in a few left the potential's cell as it was.", "A label such as O1 counts that element's sites, in the structure's order.", "The formation energy is relative to hcp Tm (taken without spin, though weak 5d moments would lower that metal by about 25 meV per atom in r²SCAN with 4f frozen), hcp Re and O₂ molecules.", "Our list of phases has no other structure of this formula, so none was compared.", "Tm is calculated as trivalent, with its 4f electrons held in the core, so their moment and levels are left out. Its PAW file is pslibrary's, regenerated with an added f projector that was set by agreement with VASP.", "Holding 4f in the core leaves false steps in formation energy from one lanthanide to the next. In our tests against measurement, and relative to La₂O₃, the sesquioxides in plain r²SCAN are bound too weakly by 0.4 eV for each Pr, 0.25 for Nd and 0.1 for Sm, and too strongly by up to 0.1 for Tb to Er and 0.2 for Tm. Gd's and Lu's, with 4f in the valence, are 0.15 and 0.2 too weak on that scale. The steps are smaller in alloys. The energy above the hull mostly cancels these steps. A frozen 4f shell overstates the lanthanides' contraction. In our r²SCAN tests against measured cells, insulators' volumes were typically 2% too large with Pr or Nd and 1 to 2% too small with Dy to Tm, against 0.5% too large with Y, La or Lu. Tm's empty 4f level may really lie below the conduction band, and narrow the gap.", "Its values with spin–orbit coupling are our DFT code's without it, plus the changes that VASP finds in r²SCAN, since our DFT code can't add it with our PAW files that hold 4f electrons in the core.", "The magnetic orders were compared without spin–orbit coupling, which is strong on Re, and can change which is lowest.", "r²SCAN can choose the wrong magnetic order, or give one to a crystal that really has none."], "caution": "Some of these results are doubtful; see the notes after them.", "structure": {"cell": {"a": 9.605, "c": 9.116}, "sites": [["Tm", "18f", 0.0405, 0.2536, 0.6433], ["Re", "3a", 0, 0, 0], ["O", "18f", 0.0315, 0.2221, 0.3992], ["O", "18f", 0.0368, 0.1863, 0.8882]], "relaxed_in": "r²SCAN", "before_relaxation": {"source": "a measured one from the Crystallography Open Database", "space_group": "R-3", "cell": {"a": 9.695, "c": 9.208}, "sites": [["Tm", "18f", 0.0411, 0.2527, 0.6457], ["Re", "3a", 0, 0, 0], ["O", "18f", 0.031, 0.226, 0.401], ["O", "18f", 0.042, 0.185, 0.887]]}}, "values": {"formation_energy_eV_per_atom": -3.571, "energy_above_hull_meV_per_atom": 0, "band_gap_eV": 0.45, "gap_is_direct": true, "least_direct_gap_eV": 0.45, "density_g_per_cm3": 9.52, "volume_Å3_per_atom": 12.78, "magnetic_order_without_4f_moments": "ferromagnetic", "kind_of_order_is_decided_in_this_method": false, "net_moment_without_4f_moments_μB_per_formula_unit": 1.0, "formation_energy_with_spin_orbit_eV_per_atom": -3.556, "band_gap_with_spin_orbit_eV": 0.4, "dimensions_of_bonding": 3, "is_polar": false, "nearest_neighbours_Å": {"Re–O": 1.93, "Tm–O": 2.15}, "neighbours": {"Tm": "7 O (6 at 2.15 to 2.35 and 1 at 2.64 Å)", "Re": "6 O at 1.93 Å [ReO₆ octahedron, angles 85 to 95°]", "O1": "4 Tm at 2.15 to 2.24 Å", "O2": "1 Re at 1.93 Å and 3 Tm (1 at 2.32, 1 at 2.35 and 1 at 2.64 Å)"}, "shortest_distances_of_other_pairs_Å": {"Tm–Tm": 3.46, "Tm–Re": 3.54}, "lowest_mixture_of_other_formulas": [{"formula": "Tm2O3", "space_group": "Ia-3", "share_of_atoms": 0.526, "formation_energy_eV_per_atom": -4.015, "structure_is_from": "the Materials Project"}, {"formula": "Tm2ReO6", "space_group": "P2/c", "share_of_atoms": 0.474, "formation_energy_eV_per_atom": -3.055, "structure_is_by_analogy": true}], "energy_above_that_mixture_meV_per_atom": -11}, "measured": ["Measured at an unlisted temperature: a = 9.695 Å and c = 9.208 Å (Hartmann et al., Journal of Solid State Chemistry 148, 220, 1999; COD 1521121). The relaxed volume is 2.8% smaller. In the measured cell, the relaxed fractional coordinates put every atom within 0.06 Å of its measured place.", "Measured: volume 13.15 Å³/atom (diffraction)."], "notes_on_the_results": {"notes": ["Another state ties with parallel spins, which are shown by convention.", "Through its 7 O, Tm shares edges with 8 Tm and 1 Re, and corners with 2 Tm and 1 Re. Through its 6 O, Re shares edges with 6 Tm, and corners with 6 Tm.", "The relaxed crystal is itself among the listed phases, one from the Materials Project, and the Materials Project or the COD lists a sample in its space group.", "The magnetic order is undecided, since the lowest states are too close to rank with confidence.", "The band gap is direct, at the zone-boundary point k = (0.5, 0, 0.5). Both edges of the gap belong to the majority spin. Here k is in the reciprocal axes of the conventional cell.", "In VASP's r²SCAN, the gap with spin–orbit coupling is 0.43 eV, against 0.49 eV without it.", "Without a U, the gap in r²SCAN of a compound with moments on an open d shell can be several times too narrow."]}, "run_times": {"relaxation_and_ground_state": ["Our DFT code, r²SCAN single point, 2 runs (19 atoms): 12 s (100 k-points, light settings) and 19 s (54 k-points, spin-polarised) on 4 vCPUs (AMD EPYC).", "Our DFT code, r²SCAN single point, 8 runs (spin-polarised): from 7 s (19 atoms, 100 k-points, light settings) to 50 s (38 atoms, 80 k-points) on 16 vCPUs (AMD EPYC), summing to 2.6 min.", "Our DFT code, r²SCAN relaxation (19 atoms, 100 k-points, spin-polarised, 7 steps): 14 s on 16 vCPUs (AMD EPYC).", "Our DFT code, r²SCAN single point with band energies, 3 runs (19 atoms, 160 k-points, spin-polarised): from 12 s (bands at 30 k-points) to 23 s (bands at 109 k-points) on 16 vCPUs (AMD EPYC), summing to 55 s."]}}